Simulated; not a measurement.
{"material": "amorphous SiO₂/largely crystalline HfO₂ with an oxide layer of 50% La and 50% Mg", "family": "dipole layers between amorphous silica and largely crystalline hafnia", "design": {"dopant": "La", "codopant": "Mg", "share": 50}, "added_cations_1e14_per_cm2": {"La": 3.63, "Mg": 3.63}, "method": "Learned potentials made this structure. NEP89 quenched the two films, and PET-MAD relaxed them, and then, with every mass set to 25 u, melted the middle of the stack at 5000 K, held it at 3200 K for 4.5 ps, cooled it to 1400 K in 9 ps and then to 100 K, and relaxed it. r²SCAN at 500 eV (PAW, Γ point, dipole correction) then relaxed it for up to 12 steps, towards 0.12 eV/Å. Atoms tagged 0 stayed where the potentials put them, and those tagged 2 moved as one body. The undoped stacks' and crystalline oxides' values were calculated beforehand in the DFT code, with the same PAW files. A threshold shift is the vacuum step of a blank, which is the same stack with a layer of HfO₂, less this stack's.", "check_against_measurements": "This method missed its check: for six elements, differences between mean shifts were 0.32 V off, where 0.25 was allowed and predicting no change gives 0.44. That supports a large change's direction, and not its size. The other quantities are unchecked.", "limits": "There is no silicon channel, gate metal or fixed charge, and the layer was put at the interface by hand. The potentials have no explicit long-range electrostatics. PET-MAD's energies favour large dipoles more than r²SCAN's do, so it probably exaggerates differences between layers. The slab's free faces can set its gap. The melt's height is fixed by an assumed volume for each oxide, which the added thickness mostly repeats.", "note": "This is one small glass. Its step scatters from glass to glass by 0.6 to 1.2 V, depending on the layer, so only the mean of many is a prediction. A state's shares are as the DFT code divides it among the atoms, and another division would give other shares.", "zero_of_the_shifts": "The blank only adds HfO₂ to HfO₂, which should shift nothing, yet its vacuum step lies 0.26 ± 0.05 V from that of the stack with no layer, for an unknown cause. So the zero of these shifts is unsure by about that much, and those from the blank were mostly more negative than the measured ones.", "threshold_shift_of_all_cells_V": {"mean": -0.512, "standard_error": 0.077, "cells": 128, "mean_from_the_stack_with_no_layer": -0.247}, "r2SCAN": {"vacuum_step_hafnia_less_silica_eV": -1.162, "slab_gap_eV": 4.386, "highest_filled_state_shares": {"O": 0.94, "Si": 0.01, "Hf": 0.03, "Mg": 0.01, "La": 0.02}, "lowest_empty_state_shares": {"O": 0.39, "Si": 0.0, "Hf": 0.61, "Mg": 0.0, "La": 0.0}, "threshold_shift_V": -0.19, "largest_force_left_eV_per_angstrom": 0.194, "dopants": {"La": {"effective_coordination_number": 5.17, "oxygen_bond_angstrom": 2.441, "share_of_its_oxygens_on_Si": 0.47, "share_of_its_oxygens_on_Hf": 0.59}, "Mg": {"effective_coordination_number": 4.08, "oxygen_bond_angstrom": 2.017, "share_of_its_oxygens_on_Si": 0.23, "share_of_its_oxygens_on_Hf": 0.77}}, "Si_O_Si_bridges": 43, "oxygens_on_one_Si": 10, "O_O_bonds": 0}, "structure_from_the_learned_potentials": {"cell_angstrom": [10.5, 10.5, 29.0], "elements": "O O O O Si O O Si O Si O Si O O O O O Si Si O O Si Si Si O Si O O O Si O O O Si Si O O O Si O Si O O Si O Si O O Si O O O O O Si O O O O O O Si O Si Si O O O Si O O Si O O Hf O O O O O Hf O Hf Hf O O O Hf Hf O Hf Hf O O Hf Hf O O O O O O O O O Hf O O Hf Hf O O O O O O O Hf O O O Hf Hf Hf O Hf Hf O O O Hf O O O Hf O O O Hf O Hf O Hf O O Mg O O O Mg Mg O La O O La Mg O La La O O", "tags": "111010101100111010101010011111110101000001110000000000011001110011110001112212122212112122222111111122121221212212112121112111222212211221112122111111111111111111", "positions_angstrom": [[2.864, 5.39, 11.858], [7.975, 8.135, 10.072], [9.428, 1.516, 12.298], [5.884, 2.443, 5.726], [9.857, 2.308, 10.971], [0.564, 1.267, 5.641], [5.052, 3.184, 11.348], [8.22, 1.629, 8.526], [8.788, 5.824, 9.393], [3.151, 5.928, 10.428], [4.979, 0.571, 7.491], [3.121, 4.092, 7.909], [7.046, 8.214, 12.513], [0.699, 8.983, 10.233], [2.261, 1.081, 14.467], [8.508, 2.124, 5.486], [1.31, 10.359, 12.424], [9.2, 8.319, 6.103], [1.736, 8.27, 9.212], [8.0, 7.351, 5.497], [5.522, 0.781, 10.199], [5.835, 0.018, 8.744], [8.348, 7.866, 11.654], [1.862, 1.843, 9.003], [3.276, 1.653, 5.857], [4.425, 8.0, 9.176], [8.517, 2.014, 10.04], [3.408, 4.801, 9.307], [1.228, 7.726, 12.645], [1.624, 7.136, 14.155], [7.344, 4.388, 11.197], [1.89, 6.765, 9.774], [7.012, 6.582, 7.774], [8.732, 5.108, 10.856], [3.934, 6.487, 6.396], [3.179, 9.016, 9.419], [9.583, 1.3, 7.723], [5.411, 6.386, 5.701], [4.66, 1.943, 6.676], [0.157, 7.94, 5.454], [6.974, 6.236, 6.173], [9.477, 8.98, 12.127], [3.199, 1.906, 9.857], [6.26, 3.817, 12.322], [1.915, 0.639, 7.911], [9.534, 1.0, 6.119], [1.792, 3.168, 8.041], [2.84, 7.321, 5.536], [8.152, 7.243, 8.734], [7.395, 0.229, 8.338], [2.162, 9.77, 5.65], [4.149, 7.168, 7.837], [7.429, 4.682, 5.854], [3.195, 5.057, 6.621], [1.643, 8.293, 6.033], [1.412, 2.546, 12.608], [4.472, 6.955, 10.411], [9.048, 9.944, 5.852], [7.467, 2.858, 7.768], [8.958, 6.374, 11.886], [5.855, 5.084, 13.245], [4.393, 1.797, 10.904], [4.41, 3.12, 7.765], [1.981, 0.748, 6.266], [2.23, 1.181, 12.869], [0.614, 1.813, 10.044], [5.708, 8.938, 8.976], [3.728, 1.052, 12.2], [7.337, 3.072, 6.16], [9.196, 7.953, 7.706], [1.437, 8.235, 7.63], [0.611, 9.014, 11.864], [1.97, 0.884, 18.151], [0.425, 8.97, 19.715], [2.224, 0.498, 23.118], [0.472, 6.897, 23.542], [9.206, 3.635, 17.961], [2.227, 9.745, 21.534], [0.499, 7.83, 15.156], [5.725, 9.752, 21.53], [9.223, 0.499, 23.116], [5.724, 7.225, 21.731], [9.054, 9.902, 19.387], [5.724, 0.502, 23.115], [5.58, 9.755, 14.38], [6.822, 2.499, 13.087], [5.724, 1.975, 21.725], [0.535, 2.389, 17.968], [7.475, 8.339, 22.014], [7.475, 4.456, 23.487], [5.724, 5.751, 23.119], [0.476, 3.084, 22.016], [3.975, 4.456, 23.491], [7.215, 0.609, 19.316], [7.393, 7.323, 17.864], [3.953, 2.115, 18.172], [0.18, 10.383, 15.908], [9.309, 6.545, 17.958], [5.618, 6.279, 17.722], [0.479, 3.098, 16.085], [0.474, 4.454, 23.488], [9.225, 7.22, 21.722], [2.368, 8.572, 17.861], [7.477, 6.899, 23.541], [7.427, 1.471, 16.443], [7.475, 3.089, 22.014], [2.224, 7.217, 21.728], [5.733, 3.178, 18.001], [3.973, 8.337, 22.018], [9.244, 5.03, 19.424], [7.475, 9.707, 23.489], [0.473, 9.704, 23.485], [7.465, 3.426, 19.939], [2.224, 1.968, 21.727], [2.089, 5.96, 17.643], [3.946, 5.802, 19.663], [3.972, 6.897, 23.546], [5.684, 4.79, 19.359], [9.225, 1.97, 21.727], [7.402, 5.907, 19.473], [4.134, 0.571, 19.478], [2.243, 4.778, 19.408], [3.974, 3.088, 22.016], [6.239, 10.42, 16.085], [3.094, 7.701, 14.589], [2.376, 9.818, 19.401], [2.224, 5.748, 23.12], [5.724, 4.503, 21.533], [3.974, 1.648, 23.542], [3.976, 9.706, 23.491], [7.697, 2.288, 18.235], [7.473, 1.649, 23.54], [9.222, 9.748, 21.531], [7.447, 8.55, 19.808], [5.693, 9.782, 19.468], [9.225, 4.497, 21.53], [0.474, 1.646, 23.546], [0.637, 3.3, 19.781], [9.31, 8.861, 15.654], [4.021, 8.551, 19.858], [9.224, 5.75, 23.114], [3.927, 3.283, 19.892], [0.475, 8.334, 22.013], [2.226, 4.496, 21.535], [9.945, 3.995, 11.148], [1.653, 4.708, 16.174], [9.574, 1.132, 18.573], [8.802, 9.081, 17.583], [8.303, 10.228, 14.619], [1.477, 4.45, 12.635], [3.796, 7.1, 18.196], [0.557, 5.907, 19.794], [10.093, 1.623, 14.588], [1.47, 5.512, 14.325], [5.96, 9.038, 17.586], [5.685, 7.183, 14.113], [0.682, 7.253, 18.319], [2.459, 3.434, 17.725], [2.494, 9.807, 15.809], [7.149, 0.309, 12.681], [7.57, 7.626, 15.759], [4.54, 0.787, 16.696]]}, "structure_after_r2SCAN": {"cell_angstrom": [10.5, 10.5, 29.0], "elements": "O O O O Si O O Si O Si O Si O O O O O Si Si O O Si Si Si O Si O O O Si O O O Si Si O O O Si O Si O O Si O Si O O Si O O O O O Si O O O O O O Si O Si Si O O O Si O O Si O O Hf O O O O O Hf O Hf Hf O O O Hf Hf O Hf Hf O O Hf Hf O O O O O O O O O Hf O O Hf Hf O O O O O O O Hf O O O Hf Hf Hf O Hf Hf O O O Hf O O O Hf O O O Hf O Hf O Hf O O Mg O O O Mg Mg O La O O La Mg O La La O O", "tags": "111010101100111010101010011111110101000001110000000000011001110011110001112212122212112122222111111122121221212212112121112111222212211221112122111111111111111111", "positions_angstrom": [[2.846, 5.317, 11.812], [8.028, 8.139, 10.075], [9.399, 1.399, 12.245], [5.884, 2.443, 5.726], [9.918, 2.26, 10.992], [0.564, 1.267, 5.641], [5.13, 3.112, 11.394], [8.22, 1.629, 8.526], [8.784, 5.812, 9.378], [3.131, 5.935, 10.415], [4.979, 0.571, 7.491], [3.121, 4.092, 7.909], [7.057, 8.166, 12.458], [0.704, 9.069, 10.22], [2.462, 1.37, 14.376], [8.508, 2.124, 5.486], [1.346, 10.336, 12.538], [9.2, 8.319, 6.103], [1.729, 8.305, 9.214], [8.0, 7.351, 5.497], [5.501, 0.78, 10.183], [5.835, 0.018, 8.744], [8.39, 7.83, 11.654], [1.862, 1.843, 9.003], [3.276, 1.653, 5.857], [4.417, 8.003, 9.174], [8.548, 2.03, 10.031], [3.415, 4.834, 9.28], [1.297, 7.726, 12.502], [1.606, 7.159, 14.028], [7.359, 4.379, 11.201], [1.874, 6.8, 9.784], [7.012, 6.582, 7.774], [8.742, 5.085, 10.832], [3.934, 6.487, 6.396], [3.183, 9.032, 9.406], [9.583, 1.3, 7.723], [5.411, 6.386, 5.701], [4.66, 1.943, 6.676], [0.157, 7.94, 5.454], [6.974, 6.236, 6.173], [9.506, 8.94, 12.178], [3.224, 1.988, 9.8], [6.331, 3.765, 12.349], [1.915, 0.639, 7.911], [9.534, 1.0, 6.119], [1.792, 3.168, 8.041], [2.84, 7.321, 5.536], [8.152, 7.243, 8.734], [7.395, 0.229, 8.338], [2.162, 9.77, 5.65], [4.149, 7.168, 7.837], [7.429, 4.682, 5.854], [3.195, 5.057, 6.621], [1.643, 8.293, 6.033], [1.283, 2.544, 12.361], [4.449, 6.964, 10.413], [9.048, 9.944, 5.852], [7.467, 2.858, 7.768], [9.003, 6.341, 11.869], [5.888, 5.0, 13.282], [4.364, 1.81, 10.88], [4.41, 3.12, 7.765], [1.981, 0.748, 6.266], [2.161, 1.28, 12.824], [0.601, 1.739, 9.991], [5.713, 8.937, 8.996], [3.636, 1.046, 12.095], [7.337, 3.072, 6.16], [9.196, 7.953, 7.706], [1.437, 8.235, 7.63], [0.635, 9.054, 11.853], [1.87, 0.961, 17.795], [0.343, 9.084, 19.378], [2.143, 0.635, 22.769], [0.39, 7.034, 23.193], [9.088, 3.73, 17.622], [2.146, 9.882, 21.184], [0.483, 7.958, 14.967], [5.644, 9.889, 21.181], [9.142, 0.637, 22.767], [5.643, 7.362, 21.382], [8.976, 9.998, 19.039], [5.643, 0.639, 22.765], [5.422, 9.808, 14.092], [6.991, 2.474, 13.105], [5.643, 2.112, 21.375], [0.443, 2.47, 17.629], [7.394, 8.476, 21.665], [7.394, 4.594, 23.138], [5.643, 5.889, 22.77], [0.395, 3.222, 21.667], [3.894, 4.593, 23.141], [7.123, 0.712, 18.98], [7.332, 7.421, 17.535], [3.866, 2.22, 17.836], [-0.074, 10.596, 15.468], [9.231, 6.626, 17.618], [5.548, 6.386, 17.322], [0.321, 3.164, 15.773], [0.393, 4.592, 23.138], [9.144, 7.357, 21.372], [2.285, 8.678, 17.515], [7.396, 7.036, 23.192], [7.362, 1.648, 16.109], [7.394, 3.226, 21.664], [2.143, 7.355, 21.378], [5.646, 3.295, 17.678], [3.892, 8.474, 21.668], [9.169, 5.138, 19.075], [7.394, 9.844, 23.14], [0.392, 9.841, 23.135], [7.376, 3.559, 19.609], [2.143, 2.105, 21.377], [2.002, 6.036, 17.286], [3.862, 5.934, 19.281], [3.891, 7.035, 23.197], [5.591, 4.917, 19.008], [9.144, 2.108, 21.377], [7.311, 6.019, 19.13], [4.044, 0.682, 19.134], [2.158, 4.893, 19.06], [3.893, 3.225, 21.666], [6.137, 10.533, 15.742], [3.076, 7.662, 14.509], [2.295, 9.913, 19.051], [2.143, 5.885, 22.77], [5.643, 4.64, 21.183], [3.892, 1.785, 23.193], [3.894, 9.843, 23.142], [7.583, 2.403, 17.955], [7.392, 1.786, 23.19], [9.141, 9.885, 21.182], [7.365, 8.666, 19.456], [5.597, 9.886, 19.114], [9.144, 4.634, 21.18], [0.393, 1.783, 23.196], [0.537, 3.419, 19.434], [9.232, 8.98, 15.3], [3.946, 8.664, 19.506], [9.143, 5.888, 22.764], [3.842, 3.411, 19.549], [0.394, 8.471, 21.664], [2.145, 4.634, 21.185], [9.956, 3.974, 11.144], [1.564, 4.704, 15.882], [9.478, 1.228, 18.237], [8.763, 9.17, 17.232], [8.005, 10.301, 14.409], [1.323, 4.462, 12.47], [3.694, 7.194, 17.771], [0.484, 6.03, 19.436], [9.256, 1.953, 14.545], [1.331, 5.561, 14.136], [5.91, 9.147, 17.229], [5.605, 7.137, 14.069], [0.607, 7.345, 17.92], [2.357, 3.517, 17.389], [2.262, 9.965, 15.465], [6.991, 0.201, 12.394], [7.538, 7.664, 15.45], [4.501, 0.917, 16.411]]}, "run_times": ["melt and quench of 2 cells with the learned potential PET-MAD, 64 runs (162 atoms): 2,331 to 4,431 s each on 4 vCPUs (AMD EPYC, Intel Xeon).", "r²SCAN relaxation, 128 runs (162 atoms): 132 to 919 s each on 16 vCPUs (AMD EPYC, Intel Xeon).", "HSE06 single point, 4 runs (162 atoms): 407 to 680 s each on 16 vCPUs (AMD EPYC, Intel Xeon)."]}